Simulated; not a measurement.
{"formula": "Sr2GaAlSe5", "space_group": "Cmc2_1", "property": "refractive index and optical absorption", "method": {"name": "r²SCAN+rVV10 by independent particles, moved to HSE06's gap, without excitons, local fields, phonons or spin–orbit coupling", "program": "dft", "known_error": "In our tests on 54 crystals with direct gaps over 1.2 eV, it missed the refractive index measured below the gap by 3% on average, while Abbe numbers were about a quarter too high, and absorption near the edge was often only half the measured."}, "notes": ["The onsets share the error of HSE06's gap. In our tests on 150 semiconductors to which it gave 1 to 4 eV, HSE06 missed the measured gap by 0.3 eV on average, and was up to about 1 eV too narrow in ionic ones.", "The remaining notes are on the crystal's structure and ground state.", "The gap in r²SCAN+rVV10 is typically 20 to 30% too narrow, by our tests."], "caution": "Some of these results are doubtful; see the notes after them.", "structure": {"cell": {"a": 3.889, "b": 18.713, "c": 12.404}, "sites": [["Sr", "4a", 0, 0.1156, 0], ["Sr", "4a", 0, 0.1231, 0.3794], ["Ga", "4a", 0, 0.4371, 0.2329], ["Al", "4a", 0, 0.2265, 0.6575], ["Se", "4a", 0, 0.0429, 0.6222], ["Se", "4a", 0, 0.2835, 0.0216], ["Se", "4a", 0, 0.3114, 0.2926], ["Se", "4a", 0, 0.3525, 0.687], ["Se", "4a", 0, 0.4956, 0.4007]], "relaxed_in": "r²SCAN+rVV10", "starting_structure": "a calculated one from the Alexandria database"}, "values": {"refractive_index_at_long_wavelengths": 2.49, "electronic_permittivity": 6.21, "refractive_index_at_589_nm": 2.67, "refractive_index_at_589_nm_by_polarisation": {"along a": 2.7, "along b": 2.57, "along c": 2.74}, "birefringence_at_long_wavelengths": 0.11, "birefringence_at_589_nm": 0.17, "abbe_number": null, "onset_of_direct_absorption_at_1_per_μm_eV": 2.56, "onset_above_band_gap_eV": 0.29, "onset_of_direct_absorption_at_10_per_μm_eV": 3.52, "direct_absorption_at_589_nm_per_μm": 0, "efficiency_of_an_ideal_solar_cell_0.5_μm_thick_by_direct_absorption_percent": 12.0}, "ground_state": {"method": "r²SCAN+rVV10", "program": "dft", "energy_above_hull_meV_per_atom": 67, "magnetic_order": "none"}, "notes_on_the_results": {"notes": ["Every transition is moved up by 0.42 eV, which makes the least direct gap 2.27 eV, as in HSE06. That is also its band gap.", "The transition across r²SCAN+rVV10's least direct gap, at Γ, is weak: its Kane energy 2|p|²/m is 0.02 eV, as a mean over polarisations (0.06 along a, 0.00 along b and 0.00 along c). The first transition at that point whose mean Kane energy is 1 eV or more lies 0.40 eV higher.", "Some polarisation reaches 1 per μm at 2.33 eV, and at 2.73 eV all of them do, a spread of 0.41 eV. By axis, it is first reached at 2.33 eV along a, 2.73 eV along b and 2.55 eV along c. In between, the strongest absorption falls back to 0.80 per μm, at 2.47 eV.", "Up to 9 eV, the mean ε₂, smoothed by 0.1 eV, has a peak of 11 at 6.6 eV.", "The mean index rises by 0.1994 from 656 to 486 nm, for an Abbe number of 8.4, which doesn't count, since the crystal absorbs at or near those wavelengths.", "Sunlight (AM1.5G) offers 9.4 mA/cm² above the band gap of 2.27 eV, of which a film 500 nm thick on a mirror, with no reflection at its front, absorbs 6.6. With only the radiative loss of a perfect absorber with that gap, a film's efficiency would be 12.0%.", "Spin–orbit coupling, which is left out, narrows the band gap by 0.09 eV, and may move the onsets by as much."]}, "run_times": {"this_property": ["HSE06 single point with band energies (18 atoms, 20 k-points, bands at 3 k-points): 34 s on 16 vCPUs (AMD EPYC).", "r²SCAN+rVV10 single point with independent-particle optics (18 atoms, 81 k-points, 219 bands, k·p interpolation between the k-points): 64 s on 16 vCPUs (AMD EPYC).", "r²SCAN+rVV10 single point with independent-particle optics (18 atoms, 81 k-points, 1 k-point for the optics, 52 empty bands): 32 s on 16 vCPUs (AMD EPYC).", "Together these used 35 vCPU-minutes."]}}